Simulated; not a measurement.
{"formula": "CuF2", "space_group": "Pbca", "property": "effective masses", "method": {"name": "r²SCAN without spin–orbit coupling or phonons, as the bare bands' conductivity masses, averaged over each edge's carriers at 300 K", "program": "The DFT code and BoltzTraP2 26.3.1"}, "notes": ["A carrier's mass is the harmonic mean over directions.", "The distance to the next band is the least at one k-point, among the states within 0.1 eV of the edge.", "The moments are held in their order, which a real crystal may have lost at 300 K. Another order, even of nearly the same energy, can halve or double a heavy mass.", "Coordinates of k are in the reciprocal axes of the conventional cell.", "The remaining notes are on the crystal's structure and ground state.", "r²SCAN can choose the wrong magnetic order, or give one to a crystal that really has none."], "caution": "Some of these results are doubtful; see the notes after them.", "structure": {"cell": {"a": 4.673, "b": 5.072, "c": 5.552}, "sites": [["Cu", "4a", 0, 0, 0], ["F", "8c", 0.1767, 0.1886, 0.381]], "relaxed_in": "r²SCAN", "starting_structure": "a calculated one from the Alexandria database"}, "values": {"electron_mass_mₑ": 8.1, "electron_masses_by_direction_mₑ": {"along b": 3.2, "along c": 27, "along a": 44}, "electron_density_of_states_mass_mₑ": 24, "effective_density_of_conduction_states_at_300_K_per_cm3": 2.9e+21, "conduction_bottom_at": "zone-boundary point k = (0.5, 0.5, 0)", "distance_to_the_next_conduction_band_of_its_spin_eV": 0.0, "hole_mass_mₑ": 5.1, "hole_masses_by_direction_mₑ": {"along c": 3.8, "along a": 6.0, "along b": 6.3}, "hole_density_of_states_mass_mₑ": 5.9, "effective_density_of_valence_states_at_300_K_per_cm3": 3.6e+20, "valence_top_at": "Γ", "distance_to_the_next_valence_band_of_its_spin_eV": 0.0}, "ground_state": {"method": "r²SCAN", "program": "dft", "energy_above_hull_meV_per_atom": 13, "magnetic_order": "antiferromagnetic"}, "notes_on_the_results": {"notes": ["Two bands of one spin meet at the conduction bottom, to within 5 meV.", "The gap of these bands, 1.68 eV, is well under HSE06's, 4.96, but HSE06 can overstate the gaps of such compounds, so either may be the nearer.", "The remaining notes are on the crystal's structure and ground state.", "The crystal lies 13 meV per atom above another structure of this formula, a measured one (COD 1533167) in space group P2_1/c.", "Without a U, the gap in r²SCAN of a compound with moments on an open d shell can be several times too narrow."], "on_the_method": {"known_error": "We have no test on magnets or on bands as narrow as its electrons' and holes', whose masses depend strongly on the functional, and whose real carriers often hop as small polarons."}}, "run_times": {"this_property": ["r²SCAN single point with band energies, 6 runs (12 atoms, 300 k-points, spin-polarised): from 11 s (bands at 1 k-point) to 24 s (bands at 320 k-points) on 16 vCPUs (AMD EPYC), summing to 95 s.", "BoltzTraP2, band interpolation and Boltzmann transport (12 atoms, 10 bands, 632 irreducible k-points): 22 s on 4 vCPUs (AMD EPYC).", "Together these used 27 vCPU-minutes."]}}